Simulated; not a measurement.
{"formula": "Y2Al3", "space_group": "Fdd2", "property": "magnetic moments under pressure", "method": {"name": "r²SCAN, from cells of slightly less and more volume with the shape and atoms relaxed, at 0 K", "program": "dft", "known_error": "In our tests of r²SCAN on three strongly magnetic metals, the net moment's fall with pressure was within 12% of the measured one in two of them, but three times too small in YFe₂, and in 29 crystals whose d ln m/d ln V was 1 or more, another meta-GGA found no magnetic order in half, and typically differed by a factor of two in the rest."}, "caution": "The crystal's structure or ground state is in some doubt; see the notes after the results.", "values": {"log_moment_slope_with_log_volume": null, "hydrostatic_bulk_modulus_GPa": 73.8}, "structure": {"cell": {"a": 10.136, "b": 15.065, "c": 5.906}, "sites": [["Y", "16b", 0.0777, 0.1986, 0], ["Al", "8a", 0, 0, 0.1859], ["Al", "16b", 0.0734, 0.1207, 0.5024]], "relaxed_in": "r²SCAN", "starting_structure": "a calculated one from the Alexandria database"}, "ground_state": {"method": "r²SCAN", "program": "dft", "energy_above_hull_meV_per_atom": 44, "magnetic_order": "ferromagnetic", "kind_of_order_is_decided_in_this_method": false}, "notes_on_the_results": {"notes": ["With 2% less and more volume (steps of 0.02 in ln V), and the shape and atoms relaxed, in the same magnetic order, the pressure changes by +1.53 and −1.42 GPa, which is a bulk modulus of 73.8 GPa. Each 1% of volume changes a by 0.33%, b by 0.34% and c by 0.33%.", "The moments are too weak for a slope, at 0.039 μB per atom. From the squeezed cell to the stretched one, the integral of the spin density's size is 0.043, 0.039 and 0.034 μB per atom.", "The remaining notes are on the crystal's structure and ground state.", "DFT often gives a metal weak moments that the real one lacks, so this one's may not be real."]}, "run_times": {"this_property": ["r²SCAN relaxation in a fixed cell, 6 runs (10 atoms, 448 k-points, spin-polarised): from 32 s (1 step) to 4.5 min (3 steps) on 16 vCPUs (AMD EPYC), summing to 8.1 min."]}}